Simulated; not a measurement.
{"formula": "In6WO12", "space_group": "R-3", "property": "point defect", "of": {"defect": "C on O's site", "site": ["O", "18f", 0.0167, 0.1766, 0.8813]}, "method": {"name": "HSE06 supercell at one k-point, with the atoms relaxed from where r²SCAN left them after a search in PBEsol, and corrected for its size, with r²SCAN's changes of energy in a larger supercell of 152 atoms", "program": "VASP 6.6.1, with our DFT code for the band gap and the permittivities, and pydefect 0.10.1 for the correction", "known_error": "Only two deep acceptors' levels were checked, which were 0.06 and 0.13 eV deeper than measured; those tests had no larger supercell and no relaxation in the hybrid."}, "notes": ["In such a compound of W, HSE06's gap may be too wide as well as too narrow, and the levels' depths err with it.", "The remaining notes are on the crystal's structure and ground state.", "The gap in r²SCAN is typically 20 to 30% too narrow, by our tests."], "caution": "Some of these results are doubtful; see the notes after them.", "values": {"host_band_gap_eV": 3.76, "stable_charges": [4, -2], "further_charges_may_be_stable": true, "transition_levels": [{"charges": "+4/-2", "above_valence_band_eV": 3.08, "below_conduction_band_eV": 0.67}]}, "structure": {"cell": {"a": 9.517, "c": 8.951}, "sites": [["In", "18f", 0.0331, 0.2492, 0.6442], ["W", "3a", 0, 0, 0], ["O", "18f", 0.0167, 0.1766, 0.8813], ["O", "18f", 0.0193, 0.2186, 0.3945]], "relaxed_in": "r²SCAN", "starting_structure": "a measured one from the Crystallography Open Database"}, "ground_state": {"method": "r²SCAN", "program": "our DFT code", "energy_above_hull_meV_per_atom": 7, "magnetic_order": "none"}, "notes_on_the_results": {"notes": ["Charges from +4 to −2 were calculated, in a supercell of 76 atoms whose images lie 9.5 Å apart. There, at one mean-value k-point, away from Γ, VASP relaxed 107 defect structures with PBEsol, and then, with r²SCAN, the best at each charge that the defect held. A relaxation stops, often at its first step in the second functional, once it is predicted to gain under 4 meV more in the first or 8 meV in the second, and that gain is counted. One that runs out of steps may have up to 50 meV left. The size correction (after Kumagai and Oba) uses a static permittivity of 18 to 45 by axis. Each of two sites of O had its own search through the charges. The numbers here are for the site O1, on which the defect costs least in r²SCAN, to within 0.05 eV, at a charge of +3.", "VASP then relaxed the perfect cell and eight of the defect's structures in HSE06, on the same lattice. The perfect cell's atoms moved by up to 0.02 Å, which gained 0.05 eV, and the defect's structures were given the same moves beforehand. The valence-band top is the perfect cell's highest level, moved by r²SCAN's step from its k-point to the true top. The gap of 3.76 eV is HSE06's by our DFT code on r²SCAN's structure, plus the 0.06 eV by which relaxing widened it at the cell's k-point. These values leave out spin–orbit coupling, which hardly changes the ground state's gap.", "With r²SCAN, VASP also relaxed the states that are stable or nearly so in a larger supercell, of 152 atoms whose images lie 12.5 Å apart, and corrected them likewise. That changed their energies by +0.36 eV at +4, +0.16 eV at +3, +0.03 eV at +2, 0.00 eV at +1, +0.05 eV at 0, +0.08 eV at −1 and +0.21 eV at −2. HSE06 wasn't run in that cell, and its energies at those charges are given the same changes. A still larger cell might move a level by up to as much again, either way.", "As the Fermi level rises through the gap, the defect's charge goes from +4 to −2. (+4/−2) lies 3.08 eV above the valence-band top and 0.67 eV below the conduction-band bottom. It takes more than one electron at once (negative U), and there the charge +3 lies 0.04 eV higher, +2 lies 0.09 eV higher, +1 lies 0.36 eV higher, 0 lies 0.23 eV higher and −1 lies 0.57 eV higher.", "Counting from the valence-band top, the study from r²SCAN's energies, in HSE06's gap of 3.70 eV on r²SCAN's structure, has (+4/+3) at 2.78 eV; (+3/−2) at 3.07 eV. That study's energy at a charge of +3 isn't plain r²SCAN's, whose self-interaction tends to spread a carrier. The trapped electron's energy is taken from its orbital, as calculated in the same structure without that carrier. Not all of that study's levels are settled.", "At a charge of −2, it has 1 W at 1.82 Å and 2 In at 2.17 to 2.29 Å, where O had 1 W at 1.92 Å and 2 In at 2.22 to 2.30 Å. At a charge of +4, it has 2 O at 1.27 Å and 1 W at 2.09 Å, where O had 1 W at 1.92 Å and 2 In at 2.22 to 2.30 Å (of which 2 In are now 3.00 to 4.29 Å away), and lies 1.7 Å off the site, and one O atom has moved 1.1 Å towards the defect's site.", "At a charge of +2 it can rearrange, but the best such structure that was found misses being stable by 0.09 eV where it comes nearest: it has 2 O at 1.41 to 1.48 Å, 1 W at 1.98 Å and 1 In at 2.18 Å, where O had 1 W at 1.92 Å and 2 In at 2.22 to 2.30 Å (of which 1 In is now 3.80 Å away), and lies 1.5 Å off the site.", "The defect's own relaxation in HSE06 gained 0.08 eV at +4, 0.08 eV at +3, 0.06 eV at +2, 0.04 eV at +1, 0.04 eV at 0, 0.02 eV at −1 and 0.04 eV at −2. With self-interaction taken out, the study in r²SCAN traps an electron 0.91 eV from the conduction-band bottom, at a charge of +3. Methods can differ by half an eV or more on such a carrier, even on one structure.", "The following capture's numbers are only for information, and aren't settled, since one of its two states isn't counted as stable. At a charge of +3 the defect can capture a hole from the valence-band top, which frees 3.12 eV. The atoms then move, by 3.5 amu^½ Å in mass-weighted distance, and give 1.29 eV to phonons, so the emission peaks at 1.83 eV. Of that relaxation, 0.32 eV is the correction for the cell's size, mostly for the ions' polarisation beyond it. The motion and its forces are only those within the cell. By the forces that set off that motion, the phonons' mean energy is 80 meV, and so the Huang–Rhys factor is 16. That makes the band 0.75 eV wide at half its height in the cold, and 0.79 eV at 300 K. The two states' parabolas cross 0.65 eV up, which is the classical barrier to capture without light. Any error in HSE06's gap passes into these energies. This capture is at the level (+4/+3), 3.12 eV above the valence-band top and 0.64 eV below the conduction-band bottom. That isn't among the levels above, since the state at a charge of +3 misses being stable by 0.04 eV where it comes nearest. In that state, with one unpaired electron and 66% of the atoms' spin on one W, it has 2 O at 1.27 to 1.31 Å and 1 W at 2.02 Å, where O had 1 W at 1.92 Å and 2 In at 2.22 to 2.30 Å (of which 2 In are now 2.98 to 4.22 Å away), and lies 1.7 Å off the site, and one O atom has moved 1.1 Å towards the defect's site.", "The levels on the other site are only for information, and are from r²SCAN's energies in the first supercell, counted from HSE06's valence-band top. On O2 it costs 0.14 eV more in mid-gap, and has (+4/−2) at 3.09 eV.", "No charge more positive than +4 was calculated, though it may reach one, so a level may be missing. Only the nearest neighbours are listed, so longer bonds may be left out. An element's sites are numbered in the order in which the structure lists them."]}, "run_times": {"this_property": ["Our DFT code, r²SCAN single point (19 atoms, 54 k-points): 5 s on 4 vCPUs (Intel Xeon 6975P-C).", "Our DFT code, HSE06 single point with band energies (19 atoms, 54 k-points, bands at 2 k-points): 58 s on 16 vCPUs (AMD EPYC).", "Our DFT code, r²SCAN single point with band energies (19 atoms, 100 k-points, bands at 4 k-points): 14 s on 4 vCPUs (Intel Xeon Platinum 8488C).", "Our DFT code, r²SCAN DFPT Γ-point phonons, permittivity and Born charges with their ground state (19 atoms, 81 k-points, further k-points of its own for the field's response): 52 s on 16 vCPUs (AMD EPYC).", "pydefect, finite-size charge corrections, 117 runs: 2 to 5 s each on 4 vCPUs, summing to 5.3 min.", "Its runs, timed or not, include those on the perfect crystal, and the semilocal search for the defect's structures."]}}